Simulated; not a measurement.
{"formula": "Fe12CoGe3", "space_group": "Pm-3m", "property": "Bader charges", "method": {"name": "r²SCAN, with Bader's analysis of the density", "program": "our DFT code", "known_error": "In our tests on over 100 crystals, our DFT code's and VASP's mean charges of an element differed by 0.01 e in the median, and by about 0.3 e at most, in perchlorates, where our DFT code's match a calculation with all the electrons."}, "notes": ["A Bader charge is not an oxidation state: in a salt it's usually smaller, and in an alloy it also counts how the atoms share the space.", "Our own script averages the atoms' charges, and gives any maximum of the density on a bond between two like atoms of a non-metal or metalloid to those atoms.", "Electrons between the atoms, as in an electride, count as an atom's unless the density has a maximum there.", "The remaining notes are on the crystal's structure and ground state.", "r²SCAN puts the magnetic metals Cr, Fe and Co too low in energy beside many of their compounds, so one that has been made can seem unstable, most of all where that element is among its competing phases.", "r²SCAN can give a metal moments that are too large, or that the real one lacks, and can choose the wrong order."], "values": {"mean_charges_e": {"Fe": 0.1, "Co": -0.04, "Ge": -0.4}, "mean_basin_volumes_Å3": {"Fe": 11.3, "Co": 11.8, "Ge": 14.7}}, "structure": {"cell": {"a": 5.769}, "sites": [["Fe", "1a", 0, 0, 0], ["Fe", "3d", 0.5, 0, 0], ["Fe", "8g", 0.2476, 0.2476, 0.2476], ["Co", "1b", 0.5, 0.5, 0.5], ["Ge", "3c", 0, 0.5, 0.5]], "relaxed_in": "r²SCAN", "starting_structure": "a calculated one, made by putting other elements into a structure from the Materials Project or the Crystallography Open Database and relaxing it with the learned potential PET-OMat"}, "ground_state": {"method": "r²SCAN", "program": "our DFT code", "energy_above_hull_meV_per_atom": 64, "magnetic_order": "ferromagnetic"}, "run_times": {"this_property": ["Our DFT code, r²SCAN single point with Bader charges (16 atoms, 500 k-points, spin-polarised): 32 s on 16 vCPUs (AMD EPYC)."]}}